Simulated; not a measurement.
{"step": "CH3C(N)NCH2O* → CH3C(N)NCH2* + O*", "face": "Cu(111)", "about": "Part of a network of reactions for the thermal atomic layer deposition of Cu on itself. The slab was cut from the crystal at rev-vdW-DF2's lattice (a = 3.608 Å), and is 6.2 Å thick, with its lowest 50% of atoms held. In rev-vdW-DF2's tests of this slab with Cl, CO and an adatom, a finer k-mesh than the energies' moved an energy of adsorption by up to 0.02 eV (1.4%), a wider cell (where the site was the same) by 0.03 eV (2.2%), and more held layers by 0.04 eV (3.0%), where the percentages are of those energies' mean size.", "method": "Plane-wave PAW DFT in our DFT code. rev-vdW-DF2 made the structures and vibrations, from starts that learned potentials proposed, and r²SCAN+rVV10, optB88-vdW and RPBE are single points on those structures. optB88-vdW is close kin to rev-vdW-DF2, so their agreement shows little, and RPBE has no dispersion, so it binds large fragments too weakly. A star marks what is adsorbed. Each fragment is alone in its cell on a clean face, where a film that grows is crowded and rough. Energies are electronic, with no zero-point energy unless they say so. The slab is Cu64, with its lowest 32 atoms held, in a cell of 0.90 nm² by 22.5 Å, with a dipole correction. Its k-mesh is 2×2 shifted for structures and 4×4 shifted for energies, which are extrapolated from a Gaussian smearing of 0.2 eV. Each energy had a search for lower electronic states. rev-vdW-DF2's also tested for a magnet, and the other methods have spin only where it found one. Wavenumbers are with the slab held still, so by the reduced mass the stretch of a bond to one of its atoms is too low, by up to about half where that atom is much the lighter. Reactants and products are each at their lowest found, and apart, from runs that aren't among those timed here. Atoms count as bonded within 1.22 times the sum of their covalent radii plus 0.1 Å, and hollows of different stacking aren't told apart.", "search": "The learned potential PET-MAD began 18 scans and 40 guesses with the bonds half made, and refined the lowest, which it also tried at 24 other places. Another learned potential climbed from 32 copies of the lowest tops. DFT tried 2 of the lowest paths, and a lower one may exist. Moves between sites and conformers are taken to be faster than the step. One calculator jumped between all these structures, which is the likely cause of any warning on its trajectory's energy.", "known_errors": ["Against 15 barriers of small molecules on Ru, Rh, Ir and NiAl, derived from measurements (three are those of functionals that match molecular beams, one of them RPBE), the mean absolute error was 0.41 eV (46% of the mean size) in rev-vdW-DF2, 0.50 (55%) in r²SCAN+rVV10, 0.35 (39%) in optB88-vdW and 0.16 (18%) in RPBE. On average rev-vdW-DF2 put the 7 from the gas 0.56 eV (77%) too low, the 5 splittings on the surface 0.29 eV (31%) too low and the 3 recombinations 0.28 eV (22%) too high. In rev-vdW-DF2, 29 differences between them of over 0.2 eV (0.87 on average) were 58% off, and 86% had the right sign. So rev-vdW-DF2 missed our pass mark (0.2 eV and 25%, with differences under 50% off and 85% right in sign). RPBE met it. Trends between faces are barely tested. No measured case had a halogen, a precursor or a large ligand, or was on Mo or a silicide.", "A random 162 steps were searched again on PET-MAD alone, about three times as hard and from another seed. In rev-vdW-DF2 its top was over 0.1 eV lower (about 14% of a typical barrier) in 24, and that much higher in 11. Only 10 of the lower ones were converged saddles that lead to the products, and those were at most 0.5 eV lower.", "As a test of the program alone, VASP made r²SCAN+rVV10 single points on the same structures for 1099 steps of smaller fragments without spin. Its barriers differed from our DFT code's by a mean 0.004 eV (0.6% of their mean size), and by at most 0.03."], "outcome": "The top is a saddle that was converged on DFT's forces, with a negative curvature along its mode. DFT relaxations from its two sides gave the structures before and after it. Those could stop at 0.05 eV/Å, so either may be a shelf and no true minimum.", "top_above_the_reactants_eV": {"rev-vdW-DF2": 0.65, "r²SCAN+rVV10": 0.69, "optB88-vdW": 0.61, "RPBE": 0.72, "range": "0.11 eV, 16% of their mean size (0.08 eV without RPBE)"}, "reaction_energy_eV": {"rev-vdW-DF2": 0.56, "r²SCAN+rVV10": 0.56, "optB88-vdW": 0.53, "RPBE": 0.49, "range": "0.07 eV, 13% of their mean size (0.03 eV without RPBE)", "signs": "agree"}, "rates": {"about": "By transition-state theory, at kT/h over the highest in free energy of the top and the two sides, with no tunnelling, diffusion or count of equivalent paths. Where two fragments meet, a constant is per site, and is to be multiplied by both coverages. The adsorbate's atoms vibrate harmonically on a rigid slab, with imaginary modes and those under 50 cm⁻¹ raised to that, which understates the entropy of what is loosely bound.", "°C": [200, 300, 400], "forward": {"rev-vdW-DF2_zero_point_change_to_the_top_eV": -0.06, "rev-vdW-DF2_prefactor_over_the_top_at_300_°C_per_s": "4.9e+12", "log10_rate_constant_per_s": {"rev-vdW-DF2": [6.4, 7.5, 8.4], "r²SCAN+rVV10": [6.0, 7.2, 8.1], "optB88-vdW": [6.8, 7.9, 8.6], "RPBE": [5.6, 6.9, 7.8], "range": [1.2, 1.0, 0.8], "range_without_RPBE": [0.8, 0.7, 0.5]}}, "backward": {"rev-vdW-DF2_zero_point_change_to_the_top_eV": 0.0, "rev-vdW-DF2_prefactor_over_the_top_at_300_°C_per_s": "1.3e+12", "log10_rate_constant_per_s": {"rev-vdW-DF2": [11.2, 11.3, 11.5], "r²SCAN+rVV10": [10.8, 11.0, 11.2], "optB88-vdW": [11.2, 11.4, 11.5], "RPBE": [9.6, 10.0, 10.3], "range": [1.6, 1.4, 1.2], "range_without_RPBE": [0.4, 0.4, 0.3]}}}, "in_rev-vdW-DF2": {"apart": {"CH3C(N)NCH2O*": "N to 3 Cu; N to 1 Cu; O to 2 Cu", "CH3C(N)NCH2*": "N to 1 Cu; N to 3 Cu", "O*": "O to 3 Cu"}, "along_the_path": {"before": {"eV_against_the_top_on_the_structures_mesh": -0.7, "parting_C8–O11_Å": 1.42, "bonded": "N to 3 Cu; N to 1 Cu; O to 2 Cu"}, "top": {"eV_against_the_top_on_the_structures_mesh": 0.0, "parting_C8–O11_Å": 2.02, "bonded": "C to 1 Cu; N to 3 Cu; N to 1 Cu; O to 3 Cu"}, "after": {"eV_against_the_top_on_the_structures_mesh": -0.27, "parting_C8–O11_Å": 3.08, "bonded": "N to 3 Cu; N to 1 Cu; O to 3 Cu"}}, "at_the_top": {"bonds_to_the_slab_Å": {"C5–Cu(s)": [2.37], "N6–Cu(s)": [1.95, 2.0, 2.02], "N7–Cu(s)": [2.04], "O11–Cu(s)": [1.92, 1.95, 2.05]}, "own_bonds_Å": {"C1–C5": 1.51, "C5–N6": 1.32, "C5–N7": 1.4, "N7–C8": 1.33}, "bader_charge_e": -1.49, "bader_charges_e": {"C1": 0.02, "C5": 0.91, "N6": -1.18, "N7": -1.14, "C8": 0.64, "O11": -0.95}, "work_function_eV": {"clean": 5.02, "with_it": 4.17}, "d_band_centre_of_the_bonded_atoms_when_clean_eV": -2.44, "largest_move_of_a_slab_atom_Å": 0.26, "wavenumbers_cm-1": "334i 76 121 155 171 234 246 303 326 347 372 406 511 552 609 782 806 969 996 1014 1118 1205 1321 1340 1385 1424 1429 1476 2936 2992 3015 3054 3120", "structure_Å": "C1 0.00 0.00 3.22; H2 0.06 -1.09 3.15; H3 1.02 0.41 3.15; H4 -0.41 0.29 4.20; C5 -0.88 0.52 2.11; N6 -1.52 -0.31 1.30; N7 -1.10 1.90 1.99; C8 -0.39 2.81 2.64; H9 -0.84 3.80 2.75; H10 0.38 2.53 3.36; O11 0.84 3.68 1.29; Cu(s) -0.16 0.16 -0.12; Cu(s) -2.89 0.23 0.02; Cu(s) -1.52 -2.02 0.26; Cu(s) -1.63 2.43 0.08; Cu(s) 1.08 2.32 -0.05; Cu(s) -0.32 4.64 0.04; Cu(s) 2.29 4.62 0.20"}}, "run_times": ["a search for a fragment's poses with the learned potential PET-MAD (75 atoms): 855 s on 16 vCPUs (Intel Xeon).", "a search for a step's saddles with the learned potential PET-MAD (75 atoms): 438 s on 16 vCPUs (Intel Xeon).", "rev-vdW-DF2 search for a saddle and its ends in our DFT code, with the learned potential PET-MAD choosing the steps (75 atoms): 468 s on 16 vCPUs (AMD EPYC).", "rev-vdW-DF2 relaxation of a slab in our DFT code (64 atoms): 33 s on 16 vCPUs (AMD EPYC).", "rev-vdW-DF2 single point on a slab in our DFT code, with a search for lower electronic states, 3 runs (64 to 75 atoms): 61 to 654 s each on 16 vCPUs (AMD EPYC, Intel Xeon).", "r²SCAN+rVV10 single point on a slab in our DFT code, with a search for lower electronic states, 2 runs (64 to 75 atoms): 156 to 374 s each on 16 vCPUs (AMD EPYC, Intel Xeon).", "optB88-vdW single point on a slab in our DFT code, with a search for lower electronic states, 2 runs (64 to 75 atoms): 51 to 116 s each on 16 vCPUs (AMD EPYC, Intel Xeon).", "RPBE single point on a slab in our DFT code, with a search for lower electronic states, 2 runs (64 to 75 atoms): 42 to 52 s each on 16 vCPUs (AMD EPYC).", "searches for saddles and their ends with a learned potential, and not DFT (75 atoms): 22 s on one shared H100.", "rev-vdW-DF2 force constants of an adsorbate by finite differences in our DFT code, 2 runs (75 atoms): 572 to 3,544 s each on 16 vCPUs (Intel Xeon)."]}